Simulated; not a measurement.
{"formula": "Ti2Mn2Ir2GaSi", "space_group": "P-4m2", "property": "Bader charges", "method": {"name": "r²SCAN, with Bader's analysis of the density", "program": "our DFT code", "known_error": "In our tests on over 100 crystals, our DFT code's and VASP's mean charges of an element differed by 0.01 e in the median, and by about 0.3 e at most, in perchlorates, where our DFT code's match a calculation with all the electrons."}, "notes": ["Sites are numbered by element in the order of the structure's list, and are given only where an element's atoms differ by 0.05 e or more.", "A range is over the atoms of one site, which the magnetic order or its distortion makes unlike.", "A Bader charge is not an oxidation state: in a salt it's usually smaller, and in an alloy it also counts how the atoms share the space.", "Our own script averages the atoms' charges, and gives any maximum of the density on a bond between two like atoms of a non-metal or metalloid to those atoms.", "Electrons between the atoms, as in an electride, count as an atom's unless the density has a maximum there.", "The values leave out spin–orbit coupling.", "The remaining notes are on the crystal's structure and ground state.", "r²SCAN can give a metal moments that are too large, or that the real one lacks, and can choose the wrong order."], "caution": "The crystal's structure or ground state is in some doubt; see the notes after the results.", "structure": {"cell": {"a": 4.194, "c": 6.001}, "sites": [["Ti", "1a", 0, 0, 0], ["Ti", "1c", 0.5, 0.5, 0.5], ["Mn", "2g", 0, 0.5, 0.2548], ["Ir", "2g", 0, 0.5, 0.7428], ["Ga", "1b", 0.5, 0.5, 0], ["Si", "1d", 0, 0, 0.5]], "relaxed_in": "r²SCAN", "starting_structure": "a calculated one from the Open Quantum Materials Database"}, "values": {"mean_charges_e": {"Ti": 1.43, "Mn": 0.05, "Ir": -1.8, "Ga": 0.29, "Si": 0.34}, "charges_of_unlike_sites_e": {"Mn": {"from": -0.02, "to": 0.25}}, "mean_basin_volumes_Å3": {"Ti": 8.7, "Mn": 11.9, "Ir": 20.4, "Ga": 11.8, "Si": 11.7}}, "ground_state": {"method": "r²SCAN", "program": "our DFT code", "energy_above_hull_meV_per_atom": 100, "magnetic_order": "antiferromagnetic"}, "notes_on_the_results": {"notes": ["The remaining notes are on the crystal's structure and ground state.", "In its magnetic order, a distortion shifts atoms by up to 0.10 Å, which is averaged out in the structure that is given."]}, "run_times": {"this_property": ["Our DFT code, r²SCAN single point with Bader charges (32 atoms, 216 k-points, spin-polarised): 7.1 min on 16 vCPUs (AMD EPYC)."]}}